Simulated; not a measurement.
{"formula": "InAlP2", "space_group": "P-4m2", "property": "a dopant's or impurity's charge states, levels and formation energy", "of": {"defect": "Ru on Al's site"}, "series": ["Guests on Al's site in InAlP2 (P-4m2)", "Ru on Al's site in different crystals"], "results": {"r²SCAN": {"method": {"name": "r²SCAN supercell at one k-point, searched from several starting structures in PBEsol, corrected for its size, and set against HSE06's band edges, with the energies of the states that are stable or nearly so from a larger supercell of 96 atoms", "program": "VASP 6.6.1 for the supercells and the alignment of the band edges, and our DFT code for the host's permittivities, gap in HSE06 and competing phases, with our own scripts for the search, the relaxations and the size correction", "known_error": "As it's run here, against 33 measured levels of 4d and 5d metals on a site (21 in Si or Ge), this method was 0.18 eV off on average, or 14% of the gap (35% at worst), and mostly too high, where guessing mid-gap is 26% off. Any that it didn't find in the gap (5) count as at its edge. That passed our mark. The tests of the method as it's run here weren't blind: the calculation, and our rules for which values count, were refined after results on those cases had been seen, though nothing was fitted to them. Formation energies were checked only for 8 interstitial 3d metals in Si, and were 0.43 eV (16%) from measured ones on average, and mostly too low.", "formation_energies": "They are VASP's, all lowered by 0.03 eV, which is our DFT code's difference from it on single points at a charge of 0, each with its own elements. That is because VASP's PAW files here are lighter."}, "values": {"host_band_gap_in_HSE06_eV": 2.27, "stable_charges": [1, 0, -1, -2], "transition_levels": [{"charges": "+1/0", "above_valence_band_eV": 0.89, "below_conduction_band_eV": 1.38}, {"charges": "0/-1", "above_valence_band_eV": 1.45, "below_conduction_band_eV": 0.81}, {"charges": "-1/-2", "above_valence_band_eV": 2.17, "below_conduction_band_eV": 0.1}], "formation_energy_with_fermi_level_at_valence_band_top_eV": {"+3": 2.13, "+2": 1.58, "+1": 1.49, "0": 2.38, "-1": 3.83, "-2": 6.0, "-3": 8.82}, "formation_energy_with_fermi_level_in_mid_gap_eV": 2.38, "growth_for_these_energies": {"favours_the_defect": "most", "chemical_potentials_from_elements_at_0_K_eV": {"Ru": -0.72, "Al": -0.82}, "in_equilibrium_with": ["the phases into which the crystal would decompose, in its place", "solid RuIn₃ from the Materials Project", "solid InP from the Materials Project", "solid RuP₂ from the Materials Project", "solid AlP from the Materials Project"]}, "unpaired_electrons": {"+1": 0, "0": 1, "-1": null, "-2": null}, "capture_of_a_carrier": {"charge_before": 1, "captures": "electron", "zero_phonon_line_eV": 1.38, "relaxation_energy_eV": 0.23, "mean_phonon_energy_meV": 31, "huang_rhys_factor": 7.5, "classical_barrier_to_nonradiative_capture_eV": 1.4, "emission_peak_if_radiative_eV": 1.15, "emission_width_at_300_K_eV": 0.27}}, "bader_charges": {"method": "Bader's partition of r²SCAN's density in our DFT code, on VASP's structures and spins, in units of e. They are usually much smaller than formal charges.", "by_the_cell's_charge": {"+1": {"guest": 0.25, "atom_that_it_replaces": 2.2, "nearest_neighbours": [{"element": "P", "count": 4, "mean_charge": -0.98, "in_the_perfect_crystal": -1.58}]}, "0": {"guest": 0.24, "atom_that_it_replaces": 2.2, "nearest_neighbours": [{"element": "P", "count": 4, "mean_charge": -1.06, "in_the_perfect_crystal": -1.58}]}, "−1": {"guest": 0.21, "atom_that_it_replaces": 2.2, "nearest_neighbours": [{"element": "P", "count": 4, "mean_charge": -1.14, "in_the_perfect_crystal": -1.58}]}, "−2": {"guest": 0.14, "atom_that_it_replaces": 2.2, "nearest_neighbours": [{"element": "P", "count": 4, "mean_charge": -1.2, "in_the_perfect_crystal": -1.58}]}}}, "second_code": {"method": "Our DFT code repeated the stable states in r²SCAN as single points on VASP's structures and spins, with its own PAW files and its own energies of the elements. It then searched each for a lower electronic state, with the spin free and the atoms held. The structures, the band edges, any change in a larger supercell and any hydrogen-like estimate are taken from the first calculation, so those aren't checked.", "levels_above_valence_band": {"(+1/0)": {"VASP_eV": 0.89, "dft_eV": 0.89, "difference_as_percent_of_the_gap": 0.0}, "(0/−1)": {"VASP_eV": 1.45, "dft_eV": 1.45, "difference_as_percent_of_the_gap": -0.3}, "(−1/−2)": {"VASP_eV": 2.17, "dft_eV": 2.15, "difference_as_percent_of_the_gap": -0.6}}, "formation_energy_from_the_elements_in_mid_gap": {"VASP_eV": 2.51, "dft_eV": 2.48, "difference_as_percent": -1.2}, "search_by_charge": {"+1": "It found no state more than 0.05 eV lower.", "0": "It found no state more than 0.05 eV lower.", "−1": "It found no state more than 0.05 eV lower.", "−2": "It found no state more than 0.05 eV lower."}}, "g0w0": {"method": "Our DFT code ran G₀W₀ from r²SCAN, without spin–orbit coupling, on the host's own cell, with a k-mesh of 4×4×3, and on the defect's closed shells, with the supercell's 48 sites and one k-point. A closed shell's quasiparticle gives the level with the atoms held, and our own code corrects that for the cell's size, taking its charge as a point. VASP's energy of the relaxation that follows is added where an electron leaves, and subtracted where one arrives. A level that takes several electrons at once is the mean of its steps. These levels weren't converged in the cell's size or checked against measurements, and a d or f level can depend strongly on the functional from which G₀W₀ starts.", "host's_gap_eV": 2.49, "levels": {"(+1/0)": {"r²SCAN's_level_as_percent_of_HSE06's_gap": 39, "G₀W₀'s_level_above_its_valence_band_eV": 0.96, "as_percent_of_its_gap": 38, "steps": [{"from_charge": 1, "to_charge": 0, "G₀W₀'s_level_with_the_atoms_held_eV": 1.27, "r²SCAN's_relaxation_energy_eV": 0.23, "change_in_a_larger_supercell_eV": -0.08}]}}}}, "HSE06": {"method": {"name": "HSE06 supercell at one k-point, with the atoms relaxed from where r²SCAN left them after a search in PBEsol, and corrected for its size, with r²SCAN's changes of energy in a larger supercell of 96 atoms", "program": "Our DFT code, after the semilocal runs in VASP 6.6.1, with our own scripts for the search, the relaxations and the size correction", "known_error": "As it's run here, against 33 measured levels of 4d and 5d metals on a site (21 in Si or Ge), this method was 0.12 eV off on average, or 10% of the gap (32% at worst), and mostly too high, where guessing mid-gap is 26% off. Any that it didn't find in the gap (6) count as at its edge. That passed our mark. The tests of the method as it's run here weren't blind: the calculation, and our rules for which values count, were refined after results on those cases had been seen, though nothing was fitted to them."}, "values": {"host_band_gap_eV": 2.27, "stable_charges": [1, 0, -1, -2], "transition_levels": [{"charges": "+1/0", "above_valence_band_eV": 0.76, "below_conduction_band_eV": 1.5}, {"charges": "0/-1", "above_valence_band_eV": 1.34, "below_conduction_band_eV": 0.93}, {"charges": "-1/-2", "above_valence_band_eV": 2.11, "below_conduction_band_eV": 0.15}], "capture_of_a_carrier": {"charge_before": -1, "captures": "hole", "zero_phonon_line_eV": 1.34, "relaxation_energy_eV": 0.26, "mean_phonon_energy_meV": 34, "huang_rhys_factor": 7.8, "classical_barrier_to_nonradiative_capture_eV": 1.09, "emission_peak_if_radiative_eV": 1.07, "emission_width_at_300_K_eV": 0.29}}}, "DD-RSH-CAM": {"method": {"name": "DD-RSH-CAM supercell at one k-point, with the atoms relaxed from where r²SCAN left them after a search in PBEsol, and corrected for its size, with r²SCAN's changes of energy in a larger supercell of 96 atoms", "program": "Our DFT code, after the semilocal runs in VASP 6.6.1, with our own scripts for the search, the relaxations and the size correction", "known_error": "As it's run here, against 31 measured levels of 4d and 5d metals on a site (21 in Si or Ge), this method was 0.17 eV off on average, or 13% of the gap (32% at worst), and mostly too high, where guessing mid-gap is 25% off. Any that it didn't find in the gap (6) count as at its edge. That passed our mark. It gave no value for 2 more. The tests of the method as it's run here weren't blind: the calculation, and our rules for which values count, were refined after results on those cases had been seen, though nothing was fitted to them."}, "values": {"host_band_gap_eV": 2.38, "stable_charges": [1, 0, -1, -2], "transition_levels": [{"charges": "+1/0", "above_valence_band_eV": 0.78, "below_conduction_band_eV": 1.59}, {"charges": "0/-1", "above_valence_band_eV": 1.32, "below_conduction_band_eV": 1.05}, {"charges": "-1/-2", "above_valence_band_eV": 2.11, "below_conduction_band_eV": 0.27}], "capture_of_a_carrier": {"charge_before": -1, "captures": "hole", "zero_phonon_line_eV": 1.32, "relaxation_energy_eV": 0.29, "mean_phonon_energy_meV": 34, "huang_rhys_factor": 8.5, "classical_barrier_to_nonradiative_capture_eV": 0.92, "emission_peak_if_radiative_eV": 1.03, "emission_width_at_300_K_eV": 0.31}}}}, "agreement": "The functionals r²SCAN, HSE06 and DD-RSH-CAM agree that this defect can turn positive (a donor level) or negative (an acceptor level), and that it is stable at a charge of +1, 0, −1 and −2. A level counts here however deep it is, and needn't dope the crystal. Of the levels that can be compared, (0/−1) differs most: r²SCAN, HSE06 and DD-RSH-CAM put it 64%, 59% and 55% of the way up their gaps, and differ by 9% of the gap. These results aren't independent: the hybrids start from r²SCAN's structures and spins, or from each other's, and try no other charge, and r²SCAN takes HSE06's band edges.", "formation_energy_from_the_elements_in_mid_gap": {"about": "The guest comes from its element at 0 K, and any atom that it replaces returns to its own, so no compound limits their chemical potentials. The Fermi level is in the middle of HSE06's gap, and each method has its own lowest charge there. The elements have r²SCAN's structures and magnetic orders in each method, but for weak moments and moves worth under 0.05 eV, and any change that r²SCAN found in a larger supercell is added in each. Unless it's noted otherwise, the r²SCAN and rev-vdW-DF2 values are VASP's, shifted by our DFT code's difference from it on single points in r²SCAN. The HSE06 value comes from the same code and supercells as its levels, with no dispersion forces. The rev-vdW-DF2 value comes from single points in VASP on r²SCAN's structures and spins, at each charge within 0.5 eV of the lowest in r²SCAN. HSE06's and rev-vdW-DF2's formation energies haven't been checked against measurements. HSE06's value rests on elemental Ru, and a hybrid is poorly suited to a metal with partly filled d bands.", "r²SCAN": {"program": "VASP, shifted towards our DFT code", "charge": 0, "energy_eV": 2.48}, "HSE06": {"program": "our DFT code", "charge": 0, "energy_eV": 2.3, "by_charge_with_fermi_level_at_valence_band_top_eV": {"+1": 1.54, "0": 2.3, "−1": 3.64, "−2": 5.75}}, "rev-vdW-DF2": {"program": "VASP, shifted towards our DFT code", "charge": 0, "energy_eV": 2.57}, "agreement": {"on_the_sign": "they agree", "spread_eV": 0.27, "spread_as_percent_of_the_mean_size": 11}}, "explaining_quantities": {"about": "These are for the first supercell, and the charges that came out stable, except those whose energy is only an estimate. Each functional relaxes from the last one's structure, and stops once it's predicted to gain under 8 meV more (16 in r²SCAN, after its first step), so distances may be a few hundredths of an Å off its own minimum, or still the last one's. One k-point can split bonds that should be equal, by as much as 6% for a soft centre in a narrow gap, and so a splitting of that size doesn't show a real distortion. A guest's move off its site may be false too. Orbitals are Kohn–Sham ones at the supercell's one k-point, which misses the band edges, and count from that functional's own valence-band top with no correction for the cell's charge, so they aren't transition levels. The nearest atoms needn't all be bonded.", "host_band_edges_on_r²SCAN's_structure_with_the_mean_potentials_aligned": {"r²SCAN": {"valence_band_top_eV": 0.0, "conduction_band_bottom_eV": 1.92}, "HSE06": {"valence_band_top_eV": -0.27, "conduction_band_bottom_eV": 2.0}}, "host_static_permittivity_in_r²SCAN_principal_values": [10.9, 10.9, 11.0], "r²SCAN": {"moments_and_shares": "within VASP's atomic spheres", "nearest_atoms_of_the_replaced_atom_Å": {"P": [2.39, 2.39, 2.39, 2.39]}, "by_charge": {"+1": {"nearest_atoms_Å": {"P": [2.28, 2.28, 2.29, 2.29]}, "guest_off_its_site_Å": 0.0, "largest_move_of_a_host_atom_Å": 0.11, "the_cell's_moment_μB": 0, "highest_filled_orbital": {"eV": -0.05, "percent_on_the_guest": 40}, "lowest_empty_orbital": {"eV": 1.01, "percent_on_the_guest": 56}}, "0": {"nearest_atoms_Å": {"P": [2.3, 2.3, 2.31, 2.32]}, "guest_off_its_site_Å": 0.11, "largest_move_of_a_host_atom_Å": 0.15, "the_cell's_moment_μB": 1, "moment_on_the_guest_μB": 0.52, "highest_filled_orbital": {"eV": 0.7, "percent_on_the_guest": 52}, "lowest_empty_orbital": {"eV": 1.3, "percent_on_the_guest": 59}}, "-1": {"is_settled": false, "nearest_atoms_Å": {"P": [2.33, 2.33, 2.33, 2.33]}, "guest_off_its_site_Å": 0.0, "largest_move_of_a_host_atom_Å": 0.11, "the_cell's_moment_μB": 2, "moment_on_the_guest_μB": 1.11, "highest_filled_orbital": {"eV": 1.02, "percent_on_the_guest": 57}, "lowest_empty_orbital": {"eV": 1.57, "percent_on_the_guest": 55}}, "-2": {"is_settled": false, "nearest_atoms_Å": {"P": [2.33, 2.33, 2.34, 2.34]}, "guest_off_its_site_Å": 0.01, "largest_move_of_a_host_atom_Å": 0.07, "the_cell's_moment_μB": 3, "moment_on_the_guest_μB": 1.59, "highest_filled_orbital": {"eV": 1.4, "percent_on_the_guest": 55}, "lowest_empty_orbital": {"eV": 2.11, "percent_on_the_guest": 63}}}}, "HSE06": {"moments_and_shares": "Hirshfeld's and Voronoi's, in our DFT code", "nearest_atoms_of_the_replaced_atom_Å": {"P": [2.39, 2.39, 2.39, 2.39]}, "by_charge": {"+1": {"nearest_atoms_Å": {"P": [2.28, 2.28, 2.28, 2.28]}, "guest_off_its_site_Å": 0.0, "largest_move_of_a_host_atom_Å": 0.11, "the_cell's_moment_μB": 0, "highest_filled_orbital": {"eV": -0.18, "percent_on_the_guest": 16}, "lowest_empty_orbital": {"eV": 1.45, "percent_on_the_guest": 34}}, "0": {"nearest_atoms_Å": {"P": [2.3, 2.3, 2.31, 2.32]}, "guest_off_its_site_Å": 0.13, "largest_move_of_a_host_atom_Å": 0.16, "the_cell's_moment_μB": 1, "moment_on_the_guest_μB": 0.55, "highest_filled_orbital": {"eV": 0.51, "percent_on_the_guest": 27}, "lowest_empty_orbital": {"eV": 1.77, "percent_on_the_guest": 37}}, "-1": {"nearest_atoms_Å": {"P": [2.34, 2.34, 2.34, 2.34]}, "guest_off_its_site_Å": 0.0, "largest_move_of_a_host_atom_Å": 0.12, "the_cell's_moment_μB": 2, "moment_on_the_guest_μB": 1.22, "highest_filled_orbital": {"eV": 0.84, "percent_on_the_guest": 31}, "lowest_empty_orbital": {"eV": 2.04, "percent_on_the_guest": 34}}, "-2": {"nearest_atoms_Å": {"P": [2.35, 2.35, 2.35, 2.36]}, "guest_off_its_site_Å": 0.0, "largest_move_of_a_host_atom_Å": 0.07, "the_cell's_moment_μB": 3, "moment_on_the_guest_μB": 1.79, "highest_filled_orbital": {"eV": 1.3, "percent_on_the_guest": 34}, "lowest_empty_orbital": {"eV": 2.63, "percent_on_the_guest": 6}}}}, "DD-RSH-CAM": {"moments_and_shares": "Hirshfeld's and Voronoi's, in our DFT code", "nearest_atoms_of_the_replaced_atom_Å": {"P": [2.39, 2.39, 2.39, 2.39]}, "by_charge": {"+1": {"nearest_atoms_Å": {"P": [2.27, 2.27, 2.28, 2.28]}, "guest_off_its_site_Å": 0.0, "largest_move_of_a_host_atom_Å": 0.12, "the_cell's_moment_μB": 0, "highest_filled_orbital": {"eV": -0.24, "percent_on_the_guest": 11}, "lowest_empty_orbital": {"eV": 1.64, "percent_on_the_guest": 33}}, "0": {"nearest_atoms_Å": {"P": [2.3, 2.3, 2.32, 2.32]}, "guest_off_its_site_Å": 0.13, "largest_move_of_a_host_atom_Å": 0.16, "the_cell's_moment_μB": 1, "moment_on_the_guest_μB": 0.64, "highest_filled_orbital": {"eV": 0.38, "percent_on_the_guest": 23}, "lowest_empty_orbital": {"eV": 1.93, "percent_on_the_guest": 36}}, "-1": {"nearest_atoms_Å": {"P": [2.34, 2.35, 2.35, 2.35]}, "guest_off_its_site_Å": 0.01, "largest_move_of_a_host_atom_Å": 0.12, "the_cell's_moment_μB": 2, "moment_on_the_guest_μB": 1.37, "highest_filled_orbital": {"eV": 0.69, "percent_on_the_guest": 26}, "lowest_empty_orbital": {"eV": 2.19, "percent_on_the_guest": 33}}, "-2": {"nearest_atoms_Å": {"P": [2.36, 2.37, 2.37, 2.37]}, "guest_off_its_site_Å": 0.0, "largest_move_of_a_host_atom_Å": 0.08, "the_cell's_moment_μB": 3, "moment_on_the_guest_μB": 1.98, "highest_filled_orbital": {"eV": 1.15, "percent_on_the_guest": 31}, "lowest_empty_orbital": {"eV": 2.77, "percent_on_the_guest": 2}}}}}, "structure": {"host": {"relaxed_in": "r²SCAN", "relaxed_by": "our DFT code", "cell": {"a": 4.016, "c": 5.694}, "sites": [["In", "1a", 0, 0, 0], ["Al", "1c", 0.5, 0.5, 0.5], ["P", "2g", 0, 0.5, 0.2724]], "starting_structure": "a calculated one, made by putting other elements into a structure from the Materials Project or the Crystallography Open Database and relaxing it with the learned potential PET-OMat"}, "defect_in_r²SCAN": {"supercell_vectors_Å": [[-4.016, -8.033, -5.694], [4.016, -8.033, 5.694], [-8.033, 4.016, 5.694]], "the_16_nearest_atoms_from_the_guest_by_charge_Å": {"+1": [["P", 1.92, 0.0, -1.24], ["P", -0.02, -1.93, 1.23], ["P", -0.01, 1.93, 1.23], ["P", -1.92, 0.01, -1.25], ["In", 2.01, -1.99, 2.83], ["Al", -4.01, 0.0, 0.03], ["Al", 4.01, -0.01, 0.03], ["In", 2.02, 1.99, 2.84], ["In", -2.02, 1.99, 2.85], ["Al", -0.01, -4.02, -0.05], ["In", -1.98, -2.02, -2.86], ["Al", 0.01, 4.02, -0.05], ["In", 2.0, -2.02, -2.85], ["In", 2.0, 2.03, -2.85], ["In", -2.03, -2.0, 2.84], ["In", -1.99, 2.03, -2.86]], "0": [["P", -0.01, -1.89, 1.31], ["P", -0.01, 1.9, 1.31], ["P", 2.04, 0.01, -1.1], ["P", -2.04, 0.01, -1.11], ["In", 2.02, -1.99, -2.7], ["In", 2.02, 2.01, -2.7], ["In", -2.01, -1.99, -2.72], ["In", -2.01, 2.01, -2.72], ["Al", 0.0, -3.99, 0.07], ["Al", -0.01, 4.0, 0.08], ["In", 1.99, -1.98, 2.91], ["In", 2.0, 1.99, 2.91], ["In", -2.0, 1.98, 2.92], ["In", -2.0, -1.99, 2.92], ["Al", -4.07, 0.0, 0.12], ["Al", 4.09, 0.0, 0.12]], "-1, not settled": [["P", -0.01, -2.01, 1.18], ["P", 2.0, 0.0, -1.19], ["P", -0.01, 2.01, 1.18], ["P", -2.01, 0.01, -1.19], ["In", 1.96, 2.02, 2.78], ["In", 1.97, -2.01, 2.77], ["In", -2.01, -1.96, -2.79], ["In", 2.02, -1.98, -2.78], ["In", 2.01, 1.98, -2.78], ["In", -1.98, 2.01, 2.79], ["In", -1.98, -2.02, 2.78], ["In", -2.01, 1.98, -2.8], ["Al", 0.0, -4.05, -0.01], ["Al", -4.05, 0.01, 0.0], ["Al", 4.06, -0.01, -0.01], ["Al", -0.02, 4.06, 0.0]], "-2, not settled": [["P", 0.0, -1.96, 1.26], ["P", 1.97, 0.0, -1.25], ["P", 0.0, 1.97, 1.25], ["P", -1.98, 0.0, -1.25], ["In", 2.02, 1.96, -2.81], ["Al", -0.01, -3.98, 0.03], ["In", -2.03, -1.96, -2.82], ["Al", -0.02, 3.99, 0.03], ["In", -1.96, -2.02, 2.83], ["In", 1.95, -2.03, 2.83], ["Al", 3.99, 0.0, -0.02], ["In", -1.96, 2.03, 2.82], ["In", -2.04, 1.96, -2.82], ["Al", -3.99, 0.0, -0.03], ["In", 2.04, -1.96, -2.82], ["In", 1.95, 2.05, 2.83]]}}}, "notes": {"on all the methods": ["Charges from +3 to −3 were calculated, in a supercell of 48 atoms whose images lie 10.6 Å apart. There, at one mean-value k-point, away from Γ, VASP relaxed 57 defect structures with PBEsol, and then, with r²SCAN, the best at each charge that the defect held. A relaxation stops, often at its first step in the second functional, once it is predicted to gain under 4 meV more in the first or 8 meV in the second (16 after its first step), and that gain is counted. One that runs out of steps may have up to 50 meV left. The size correction (after Kumagai and Oba) uses a static permittivity of 10.9 to 11.0 by axis. Of the structures in PBEsol, 28 began from random distortions, at charges of +2, +1, 0, −1 and −2. Where PBEsol left other forms near the best there, the lowest few were relaxed in r²SCAN too. That stage found no clearly lower state that is counted.", "Only the nearest neighbours are listed, so longer bonds may be left out.", "Every value leaves out spin–orbit coupling, which in r²SCAN narrows the host's gap by 0.05 eV (3%).", "The host was relaxed with its symmetry kept. On a coarser k-mesh that both codes took, VASP's gap with the supercell's PAW files differs from our DFT code's in HSE06 by +0.003 eV (+0.1%), and in DD-RSH-CAM by +0.011 eV (+0.5%).", "DD-RSH-CAM's share of exact exchange comes from the electronic permittivity in r²SCAN, and wasn't made self-consistent. Fitted to the screening in the random-phase approximation on r²SCAN's bands, its inverse range is 1.22 Å⁻¹.", "The search can still miss a lower structure. In 91 settled defects of a random sample, twelve further random starting structures at each charge that they held lowered the least energy at some Fermi level by over 0.1 eV in 11, in r²SCAN's first supercell. The median of those falls was 0.4 eV (17% of the gap), and the largest 1.9 eV. Counting unstable charges too, 27 of 424 states fell by over 0.1 eV. This record's values include no such further random structures.", "To scale any error here, 0.1 eV is 4.4% of this crystal's gap in HSE06. The tests and other runs of ours that the methods' notes cite mostly used earlier builds of the programs."], "on r²SCAN": ["Aligned by the mean electrostatic potential, HSE06's valence-band top lies 0.27 eV below r²SCAN's, and its conduction-band bottom 0.08 eV above r²SCAN's, whose gap is 1.92 eV with the supercell's settings. Unless it is said below, a deep level stays put while those edges move, so its depth changes by that edge's shift.", "With r²SCAN, VASP also relaxed the states that are stable or nearly so in a larger supercell, of 96 atoms whose images lie 13.9 Å apart, and corrected them likewise. That changed their energies by 0.00 eV at +2, +0.06 eV at +1, −0.03 eV at 0, −0.12 eV at −1 and −0.11 eV at −2. The results include those changes, while the structures and the relaxation that follows a capture are the first cell's. Any other charge takes the change of the nearest one that was repeated. Counting from the valence-band top, the first cell alone gave (+1/0) at 0.97 eV; (0/−1) at 1.55 eV; (−1/−2) at 2.15 eV.", "At a charge of −1, with two unpaired electrons and 81% of the atoms' spin on one Ru, it has 4 P at 2.33 Å, where Al had 4 P at 2.39 Å. At a charge of −2, with three unpaired electrons and 78% of the atoms' spin on one Ru, it has 4 P at 2.34 Å, where Al had 4 P at 2.39 Å. At a charge of 0, with one unpaired electron and 71% of the atoms' spin on one Ru, it has 4 P at 2.31 Å, where Al had 4 P at 2.39 Å. At a charge of +1, it has 4 P at 2.29 Å, where Al had 4 P at 2.39 Å.", "These energies put the crystal 14 meV per atom above its competing phases of other formulas, which is within the functional's error, so it is taken as level with them, which narrows the chemical potentials' range or fixes them.", "At a charge of +1 the defect can capture an electron from the conduction-band bottom, which frees 1.38 eV. The atoms then move, by 2.3 amu^½ Å in mass-weighted distance, and give 0.23 eV to phonons, so the emission peaks at 1.15 eV. Of that relaxation, 0.05 eV is the correction for the cell's size, mostly for the ions' polarisation beyond it. The motion and its forces are only those within the cell. By the forces that set off that motion, the phonons' mean energy is 31 meV, and so the Huang–Rhys factor is 7.5. That makes the band 0.20 eV wide at half its height in the cold, and 0.27 eV at 300 K. The two states' parabolas cross 1.4 eV up, which is the classical barrier to capture without light. Any error in HSE06's gap passes into these energies. Stiff modes rule the phonons' mean energy, so the Huang–Rhys factor is a lower bound. This isn't the light of a transition within Ru's own d or f shells, which wasn't calculated. In our tests of an earlier version of this method in GaN, emission peaks were 0.15 to 0.9 eV too low, or 4 to 26% of its gap.", "Where Ru has a partly filled d or f shell, its levels are less sure, since r²SCAN misplaces such a shell. The spin isn't settled, since in the first supercell, with no unpaired electrons the charge of −1 lies only about 0.03 eV higher than with two; and with one unpaired electron the charge of −2 lies only about 0.08 eV higher than with three. That near the conduction-band bottom, and at so high a charge, (−1/−2) may not lie in the gap at all, given the error of the correction for the cell's size.", "The chemical potentials rest on energies at 0 K in r²SCAN, by our DFT code, of the elements, the host and any competing phases, each relaxed within its symmetry and searched for lower magnetic states in small cells. Those phases were picked from lists of known and predicted crystals by earlier calculations and learned potentials' estimates, so one may have been missed. Unmeasured cells that seem to be only the host with a little of the guest weren't counted."], "on HSE06": ["Our DFT code then relaxed the perfect cell and nine of the defect's structures in HSE06, on the same lattice. The perfect cell's atoms hardly moved. The valence-band top and the gap of 2.27 eV are HSE06's by our DFT code for the crystal's own cell, whose atoms were relaxed likewise, but on a k-mesh and with its symmetry kept. That hardly changed the gap.", "At each structure's end our DFT code searched for a lower electronic state, with the net spin free. The atoms were held in that search, so it can miss a state that is lower only once they have moved. For the states that count it found none more than 0.03 eV lower.", "With r²SCAN, VASP also relaxed the states that are stable or nearly so in a larger supercell, of 96 atoms whose images lie 13.9 Å apart, and corrected them likewise. That changed their energies by 0.00 eV at +2, +0.06 eV at +1, −0.03 eV at 0, −0.12 eV at −1 and −0.11 eV at −2. HSE06 wasn't run in that cell, and its energies at those charges are given the same changes. Any other charge takes the change of the nearest one that was repeated.", "As the Fermi level rises through the gap, the defect's charge goes from +1 to 0, then −1, then −2. (+1/0) lies 0.76 eV above the valence-band top and 1.50 eV below the conduction-band bottom. (0/−1) lies 1.34 eV above the valence-band top and 0.93 eV below the conduction-band bottom. (−1/−2) lies 2.11 eV above the valence-band top and 0.15 eV below the conduction-band bottom.", "Counting from the valence-band top, the study from r²SCAN's energies, in the same gap, has (+1/0) at 0.89 eV; (0/−1) at 1.45 eV; (−1/−2) at 2.17 eV.", "At a charge of −1, with two unpaired electrons and 61% of the atoms' spin on one Ru, it has 4 P at 2.34 Å, where Al had 4 P at 2.39 Å. At a charge of 0, with one unpaired electron and 55% of the atoms' spin on one Ru, it has 4 P at 2.31 Å, where Al had 4 P at 2.39 Å. At a charge of −2, with three unpaired electrons and 60% of the atoms' spin on one Ru, it has 4 P at 2.35 Å, where Al had 4 P at 2.39 Å. At a charge of +1, it has 4 P at 2.28 Å, where Al had 4 P at 2.39 Å.", "The defect's own relaxation in HSE06 gained 0.02 eV at +3, 0.01 eV at +2, 0.01 eV at +1, 0.01 eV at 0, 0.01 eV at −1, 0.02 eV at −2 and 0.01 eV at −3.", "At a charge of −1 the defect can capture a hole from the valence-band top, which frees 1.34 eV. The atoms then move, by 2.4 amu^½ Å in mass-weighted distance, and give 0.26 eV to phonons, so the emission peaks at 1.07 eV. Of that relaxation, 0.05 eV is the correction for the cell's size, mostly for the ions' polarisation beyond it. The motion and its forces are only those within the cell. By the forces that set off that motion, the phonons' mean energy is 34 meV, and so the Huang–Rhys factor is 7.8. That makes the band 0.22 eV wide at half its height in the cold, and 0.29 eV at 300 K. The two states' parabolas cross 1.1 eV up, which is the classical barrier to capture without light. Any error in HSE06's gap passes into these energies. Stiff modes rule the phonons' mean energy, so the Huang–Rhys factor is a lower bound. This isn't the light of a transition within Ru's own d or f shells, which wasn't calculated. This hybrid's light, as it's calculated here, wasn't checked against measurement.", "Where Ru has a partly filled d or f shell, its levels are less sure, since its starting structures and spins come from semilocal functionals, and a hybrid too can misplace such a shell. That near the conduction-band bottom, and at so high a charge, (−1/−2) may not lie in the gap at all, given the error of the correction for the cell's size."], "on DD-RSH-CAM": ["Our DFT code then relaxed the perfect cell and nine of the defect's structures in DD-RSH-CAM, on the same lattice. The perfect cell's atoms moved by up to 0.01 Å, which gained 0.00 eV, and the defect's structures were given the same moves beforehand. The valence-band top and the gap of 2.38 eV are DD-RSH-CAM's by our DFT code for the crystal's own cell, whose atoms were relaxed likewise, but on a k-mesh and with its symmetry kept. That hardly changed the gap. DD-RSH-CAM's share of exact exchange falls from 100% at short range to 12% at long range, which is the inverse of the crystal's electronic permittivity, and is half way between at 0.4 Å.", "At each structure's end our DFT code searched for a lower electronic state, with the net spin free. The atoms were held in that search, so it can miss a state that is lower only once they have moved. For the states that count it found none more than 0.03 eV lower.", "With r²SCAN, VASP also relaxed the states that are stable or nearly so in a larger supercell, of 96 atoms whose images lie 13.9 Å apart, and corrected them likewise. That changed their energies by 0.00 eV at +2, +0.06 eV at +1, −0.03 eV at 0, −0.12 eV at −1 and −0.11 eV at −2. DD-RSH-CAM wasn't run in that cell, and its energies at those charges are given the same changes. Any other charge takes the change of the nearest one that was repeated.", "As the Fermi level rises through the gap, the defect's charge goes from +1 to 0, then −1, then −2. (+1/0) lies 0.78 eV above the valence-band top and 1.59 eV below the conduction-band bottom. (0/−1) lies 1.32 eV above the valence-band top and 1.05 eV below the conduction-band bottom. (−1/−2) lies 2.11 eV above the valence-band top and 0.27 eV below the conduction-band bottom.", "Counting from the valence-band top, the study from r²SCAN's energies, in HSE06's gap of 2.3 eV, has (+1/0) at 0.89 eV; (0/−1) at 1.45 eV; (−1/−2) at 2.17 eV. That puts (+1/0) 1.38 eV, (0/−1) 0.81 eV and (−1/−2) 0.10 eV below HSE06's conduction-band bottom.", "At a charge of −1, with two unpaired electrons and 69% of the atoms' spin on one Ru, it has 4 P at 2.35 Å, where Al had 4 P at 2.39 Å. At a charge of 0, with one unpaired electron and 63% of the atoms' spin on one Ru, it has 4 P at 2.31 Å, where Al had 4 P at 2.39 Å. At a charge of −2, with three unpaired electrons and 66% of the atoms' spin on one Ru, it has 4 P at 2.37 Å, where Al had 4 P at 2.39 Å. At a charge of +1, it has 4 P at 2.27 Å, where Al had 4 P at 2.39 Å.", "The defect's own relaxation in DD-RSH-CAM gained 0.02 eV at +3, 0.01 eV at +2, 0.01 eV at +1, 0.01 eV at 0, 0.02 eV at −1, 0.05 eV at −2 and 0.02 eV at −3.", "At a charge of −1 the defect can capture a hole from the valence-band top, which frees 1.32 eV. The atoms then move, by 2.5 amu^½ Å in mass-weighted distance, and give 0.29 eV to phonons, so the emission peaks at 1.03 eV. Of that relaxation, 0.05 eV is the correction for the cell's size, mostly for the ions' polarisation beyond it. The motion and its forces are only those within the cell. By the forces that set off that motion, the phonons' mean energy is 34 meV, and so the Huang–Rhys factor is 8.5. That makes the band 0.23 eV wide at half its height in the cold, and 0.31 eV at 300 K. The two states' parabolas cross 0.92 eV up, which is the classical barrier to capture without light. Any error in DD-RSH-CAM's gap passes into these energies. Stiff modes rule the phonons' mean energy, so the Huang–Rhys factor is a lower bound. This isn't the light of a transition within Ru's own d or f shells, which wasn't calculated. This hybrid's light, as it's calculated here, wasn't checked against measurement.", "Where Ru has a partly filled d or f shell, its levels are less sure, since its starting structures and spins come from semilocal functionals, and a hybrid too can misplace such a shell. That near the conduction-band bottom, and at so high a charge, (−1/−2) may not lie in the gap at all, given the error of the correction for the cell's size."]}, "run_times": ["HSE06 single point, with a search for lower states, in our DFT code, 2 runs (48 atoms): 203 to 249 s each on 8 vCPUs (AMD EPYC, Intel Xeon).", "HSE06 relaxation, with a search for lower states, in our DFT code, 10 runs (48 atoms): 144 to 723 s each on 8 vCPUs (AMD EPYC, Intel Xeon).", "HSE06 band edges of the host in our DFT code, 2 runs (4 atoms): 5 to 6 s each on 16 vCPUs (AMD EPYC).", "HSE06 relaxation of the host's own cell in our DFT code (4 atoms): 10 s on 8 vCPUs (Intel Xeon).", "DD-RSH-CAM single point, with a search for lower states, in our DFT code, 2 runs (48 atoms): 265 to 453 s each on 8 vCPUs (Intel Xeon).", "DD-RSH-CAM relaxation, with a search for lower states, in our DFT code, 10 runs (48 atoms): 183 to 1,633 s each on 8 vCPUs (AMD EPYC, Intel Xeon).", "DD-RSH-CAM band edges of the host in our DFT code, 2 runs (4 atoms): 6 to 7 s each on 16 vCPUs (AMD EPYC).", "DD-RSH-CAM relaxation of the host's own cell in our DFT code (4 atoms): 28 s on 8 vCPUs (Intel Xeon).", "HSE06 single point of a reference in our DFT code, 2 runs (1 to 2 atoms): 7 to 35 s each on 8 vCPUs (AMD EPYC).", "r²SCAN single point, with a search for lower states, in our DFT code, 5 runs (48 atoms): 27 to 153 s each on 8 vCPUs (AMD EPYC, Intel Xeon).", "r²SCAN single point of a reference in our DFT code, 2 runs (1 to 2 atoms): 3 to 6 s each on 8 vCPUs (AMD EPYC).", "G₀W₀ of the host in our DFT code (4 atoms): 7 s on 16 vCPUs (AMD EPYC).", "G₀W₀ of a doped supercell in our DFT code (48 atoms): 42 s on 16 vCPUs (AMD EPYC)."]}